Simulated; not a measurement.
{"formula": "Sr3FeTiO7", "space_group": "I4mm", "property": "orbital make-up of the electronic states", "method": {"name": "r²SCAN+U (U = 2.5 eV on Fe and 1.4 eV on Ti), with Löwdin's projections of the states", "program": "our DFT code", "known_error": "In our tests on eleven compounds of Cr to Ni, VASP's U, which acts on other orbitals than our DFT code's, gave the d states 1 to 9 points more of the valence edge, in one made the lowest empty state another band's, and moved the d states' centre up by up to 0.4 eV and the anion's p down by up to 0.6 in the five where those were compared, while another choice of orbitals often changes a share by 10 to 60% of itself."}, "notes": ["Our DFT code projects the states on free atoms' orbitals, made orthogonal by Löwdin's method, and our own script averages over energy, so counts and shares are approximate.", "A shell's centre is the mean energy of the middle 80% of its filled states, over all its element's atoms, and its marks are the means around their 10% and 90% points. Its count includes its share of the bonds, so a formally empty shell has one too.", "What a shell has below the lowest energy that is counted, as in the 2s bands of N, O and F, is left out, so its count can be short.", "Energies are from the Fermi level, and states are counted down to −12 eV. A shell may have gaps between its marks, so its centre is a mean and needn't be a level. Weight in a distant band can pull a mark far out, and the centre too.", "The U lowers the filled states of the shell that it acts on and raises the empty ones, so these figures depend on its size.", "Densities of states are of both spins, and are converged to about 5%, except beside narrow peaks and in dips. Those at the Fermi level are averaged over about 0.1 eV, so beside a steep edge they take in its tail.", "The rest of the states lies in shells that aren't named, such as most elements' outer s, or in no orbital, as between the atoms. Most metals' empty p shells aren't projected on, so their neighbours' counts and shares take in part of that weight.", "The empty d shell of Sr is projected on for the shares, and not for the counts.", "The d shell of Sr is wide enough to take in part of the neighbours' states, so its weight at the Fermi level can be too high.", "The remaining notes are on the crystal's structure and ground state.", "r²SCAN+U can choose the wrong magnetic order, or give one to a crystal that really has none."], "caution": "The crystal's structure or ground state is in some doubt; see the notes after the results.", "structure": {"cell": {"a": 3.891, "c": 20.156}, "sites": [["Sr", "2a", 0, 0, 0], ["Sr", "2a", 0, 0, 0.179], ["Sr", "2a", 0, 0, 0.3668], ["Fe", "2a", 0, 0, 0.5847], ["Ti", "2a", 0, 0, 0.7791], ["O", "2a", 0, 0, 0.4894], ["O", "2a", 0, 0, 0.68], ["O", "2a", 0, 0, 0.8756], ["O", "4b", 0, 0.5, 0.0857], ["O", "4b", 0, 0.5, 0.2777]], "relaxed_in": "r²SCAN+U (U = 2.5 eV on Fe and 1.4 eV on Ti)", "starting_structure": "a calculated one, made by putting other elements into a structure from the Materials Project or the Crystallography Open Database and relaxing it with the learned potential PET-OMat"}, "values": {"filled_shells": {"Fe 3d": {"electrons_per_atom": 5.6, "centre_eV": -6.27, "lower_mark_eV": -7.5, "upper_mark_eV": -2.7}, "Ti 3d": {"electrons_per_atom": 1.9, "centre_eV": -3.99, "lower_mark_eV": -5.1, "upper_mark_eV": -2.4}, "O 2p": {"electrons_per_atom": 5.1, "centre_eV": -2.79, "lower_mark_eV": -5.0, "upper_mark_eV": -1.3}}, "states_at_the_fermi_level_per_eV_per_atom": 0.058, "mean_states_per_eV_per_atom_in_ranges_from_the_fermi_level": {"−1.5 to 0 eV": 0.35, "−0.3 to 0 eV": 0.052, "0 to 0.3 eV": 0.067, "0 to 1.5 eV": 0.075}, "shares_at_the_fermi_level_percent": {"O 2p": 72, "Fe 3d": 21, "Sr 4d": 2, "Ti 3d": 1, "the rest": 5}, "states_at_the_fermi_level_per_eV_per_atom_of_its_element": {"Sr 4d": 0.004, "Fe 3d": 0.15, "Ti 3d": 0.007, "O 2p": 0.071}}, "ground_state": {"method": "r²SCAN+U", "program": "our DFT code", "energy_above_hull_meV_per_atom": 5, "magnetic_order": "ferromagnetic", "kind_of_order_is_decided_in_this_method": false}, "notes_on_the_results": {"notes": ["Within 1.5 eV of the Fermi level the density of states, per eV and atom and averaged over about 0.1 eV, is highest (1.14) at the lower end of that range. Within 1.5 eV of the Fermi level it is lowest (0.043) at +1.10 eV.", "The remaining notes are on the crystal's structure and ground state.", "The magnetic order is undecided, since the lowest states are too close to rank with confidence.", "The Fe ions lie on a symmetry axis and, by a rough count from the net moment, may have their d level partly filled, and no run started from a Jahn–Teller distortion that alternates from ion to ion. So r²SCAN+U could have missed a gap that needs such a distortion, or an order of the orbitals or charges.", "The electrons with a U may settle in several states, and this is the lowest that a search found in this cell.", "The crystal comes out as a metal with its U, which suits insulators: a U favours moments, and an order of charges or orbitals that would open a gap can be missed."]}, "run_times": {"this_property": ["Our DFT code, r²SCAN+U single point with density of states, 2 runs (12 atoms, 9×9×9 k-mesh, 17×17×17 k-mesh for the density of states, spin-polarised): 77 s to 1.8 min each on 16 vCPUs (AMD EPYC).", "Of these, the runs added for the analysis of the shells (methods run: r²SCAN+U) used 21 vCPU-minutes.", "Of these, the runs added for the analysis of the Fermi level (methods run: r²SCAN+U) used 29 vCPU-minutes.", "A calculation may also rest on runs that weren't added for it."]}}